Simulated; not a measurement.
{"material": "monolayer MoSe₂ on Ag(110)", "family": "contacts to monolayer semiconductors", "design": {"channel": "MoSe2", "contact": "Ag", "face": "(110)"}, "system": "monolayer MoSe₂ on Ag(110)", "channel": "MoSe₂", "contact": "Ag", "contact_structure": "fcc", "contact_face": "(110)", "method": "One unstrained sheet on a slab of the contact, relaxed in r²SCAN+rVV10 by our DFT code, with 0.1 eV of Gaussian smearing, from a structure that the learned potential PET-MAD had chosen and relaxed. The Fermi level and the electrostatic potential are from r²SCAN+rVV10 single points in our DFT code. The work of separation is from r²SCAN+rVV10 single points on the whole and its two parts, in our DFT code. The free sheet's HSE06 band edges, from our DFT code, with corrections for spin–orbit coupling and the k-mesh from r²SCAN+rVV10 in VASP 6.6.1 (our patched build), are placed by the electrostatic potential at the sheet's innermost atoms. The values are the cells' weighted mean. The sheet can shift the work function even of this contact's underside, so that is taken from a single point on each bare slab, with the contact's atoms left in place, in r²SCAN+rVV10 in our DFT code. The change in the vacuum level is counted from that bare underside too, so it includes any change that the sheet makes by moving the contact's top atoms.", "check_against_measurements": {"summary": "Against published spectra of 18 monolayers on clean conductors (such as those of Bruix et al.), hole barriers were 0.20 eV off (root mean square, and 0.64 at worst), and the change from one channel to another 0.13 eV off, while three monolayer transistors' electron barriers (Xing et al. and Liu et al.) were 0.16 to 0.63 eV under the calculated ones. The change from one contact to another is much less sure: in those spectra it was 0.23 eV off, no better than predicting no change (0.20), and in devices, mostly of thicker flakes that were calculated as one sheet, it was 0.34 eV off against 0.42, a gain that rests on one laboratory's series, with only 5 of 14 large calculated changes measured at half their size or more. One more measured contact gave no result, as its relaxation didn't settle. A later comparison, with one spectrum each of MoSSe, WSSe, PtTe₂, phosphorene, arsenene and PbI₂ (such as that of Sakano et al.), was worse: their hole barriers were 0.38 eV off (0.73 for phosphorene), and a change of channel 0.41 eV, against 0.73 for predicting none. Beyond those, only the dichalcogenides of Mo and W, PtSe₂, InSe and GaSe were compared. The other properties, the metallic compounds and most of the other contacts weren't.", "properties": {"electron barrier": {"bar": "missed, with an error of 0.23 eV in a change of contact in spectra, against 0.20 for predicting no change, though it met the bar in devices and, over all the spectra, for a change of channel", "least_change_taken_as_resolved": "0.45 eV"}, "hole barrier": {"bar": "missed, with an error of 0.23 eV in a change of contact in spectra, against 0.20 for predicting no change, though it met the bar in devices and, over all the spectra, for a change of channel", "least_change_taken_as_resolved": "0.45 eV"}}, "failed": {"a barrier's change between two contacts, against spectra": "an error in a change of 0.23 eV, against a bar of 0.40 and 0.20 for predicting no change, though it beat that against devices"}}, "limits": "This is an ideal, clean and static contact to an undoped sheet, unlike a metal that is evaporated straight onto one. The free sheet's edges are moved rigidly, which leaves out the contact's screening of the gap and the mixing of their states. Barriers read from transistors can be far lower. Only pure Fe, Co and Ni have spin, and no charge density wave is looked for, though a contact's free top layer can relax into one. A thin slab's work function and the change in its vacuum level swing with its thickness, and the sheet can settle differently on each slab. Here the two slabs' changes are 0.19 eV apart (4.5% of the work function).", "caution": "Some of these results are doubtful; see the notes after them.", "definitions": "The electron barrier is the sheet's conduction edge less the Fermi level, and the hole barrier the Fermi level less its valence edge. The spacing is between the two facing planes of atoms. The work of separation parts the two without letting either relax.", "free_sheet": {"structure": "2H", "lattice_A": [3.304, 3.304], "ionisation_energy_eV": 5.622, "electron_affinity_eV": 3.817}, "values": {"electron_barrier_eV": 0.436, "hole_barrier_eV": 1.369, "work_function_of_slab_underside_eV": 4.195, "vacuum_level_change_on_adding_sheet_eV": 0.061, "rigid_work_of_separation_J_per_m2": 0.782, "spacing_between_outer_planes_A": 2.586}, "cells": [{"contact_thickness": "6 planes", "contact_strains": [0.013, -0.0074], "area_A2": 47.26, "weight": 0.5, "values": {"electron_barrier_eV": 0.351, "hole_barrier_eV": 1.454, "work_function_of_slab_underside_eV": 4.197, "vacuum_level_change_on_adding_sheet_eV": -0.033, "rigid_work_of_separation_J_per_m2": 0.807, "spacing_between_outer_planes_A": 2.561}, "largest_force_eV_per_A": 0.007, "structure_from_learned_potential": {"cell_A": [[0.0, 5.722, 0.0], [-8.259, -2.861, 0.0], [0.0, 0.0, 27.029]], "symbols": ["Mo", "Se", "Se", "Mo", "Se", "Se", "Mo", "Se", "Se", "Mo", "Se", "Se", "Mo", "Se", "Se", "Ag", "Ag", "Ag", "Ag", "Ag", "Ag", "Ag", "Ag", "Ag", "Ag", "Ag", "Ag", "Ag", "Ag", "Ag", "Ag", "Ag", "Ag", "Ag", "Ag", "Ag", "Ag", "Ag", "Ag"], "positions_A": [[-9.799, 3.861, 18.356], [-9.797, 5.758, 20.028], [-9.787, 5.758, 16.695], [-6.488, 3.863, 18.357], [-6.489, 5.758, 20.029], [-6.493, 5.758, 16.693], [-8.142, 6.704, 18.365], [-8.143, 8.625, 20.017], [-8.141, 8.618, 16.728], [-3.181, 3.854, 18.358], [-3.186, 5.761, 20.022], [-3.188, 5.758, 16.706], [-4.843, 6.71, 18.36], [-4.838, 8.623, 20.019], [-4.837, 8.618, 16.716], [-0.001, -0.004, 14.083], [-4.124, -0.003, 14.111], [-0.002, 2.856, 14.148], [-4.137, 2.858, 14.098], [-6.198, 1.423, 12.746], [-2.06, 4.286, 12.747], [-6.196, -1.424, 12.746], [-2.062, 1.434, 12.746], [-4.13, 0.0, 11.278], [-8.259, 0.0, 11.278], [-4.13, 2.861, 11.278], [-8.259, -2.861, 11.278], [-2.065, 4.292, 9.832], [-6.194, -1.43, 9.832], [-2.065, 1.43, 9.832], [-6.194, 1.43, 9.832], [0.0, 2.861, 8.328], [-4.13, 2.861, 8.328], [0.0, 0.0, 8.328], [-4.13, 0.0, 8.328], [-6.194, -1.43, 7.0], [-2.065, 1.43, 7.0], [-6.194, 1.43, 7.0], [-2.065, 4.292, 7.0]]}, "structure_after_dft": {"cell_A": [[0.0, 5.722, 0.0], [-8.259, -2.861, 0.0], [0.0, 0.0, 27.029]], "symbols": ["Mo", "Se", "Se", "Mo", "Se", "Se", "Mo", "Se", "Se", "Mo", "Se", "Se", "Mo", "Se", "Se", "Ag", "Ag", "Ag", "Ag", "Ag", "Ag", "Ag", "Ag", "Ag", "Ag", "Ag", "Ag", "Ag", "Ag", "Ag", "Ag", "Ag", "Ag", "Ag", "Ag", "Ag", "Ag", "Ag", "Ag"], "positions_A": [[-9.8, 3.873, 18.3], [-9.792, 5.765, 19.97], [-9.779, 5.766, 16.622], [-6.482, 3.878, 18.3], [-6.487, 5.765, 19.973], [-6.495, 5.766, 16.618], [-8.137, 6.702, 18.31], [-8.14, 8.632, 19.95], [-8.14, 8.623, 16.664], [-3.171, 3.857, 18.304], [-3.185, 5.768, 19.958], [-3.195, 5.763, 16.64], [-4.847, 6.711, 18.305], [-4.834, 8.629, 19.954], [-4.826, 8.624, 16.65], [0.003, -0.004, 14.052], [-4.11, -0.007, 14.08], [-0.005, 2.852, 14.109], [-4.148, 2.855, 14.068], [-6.198, 1.417, 12.759], [-2.06, 4.282, 12.757], [-6.194, -1.422, 12.754], [-2.067, 1.435, 12.753], [-4.13, 0.0, 11.293], [-8.259, 0.0, 11.293], [-4.13, 2.861, 11.293], [-8.259, -2.861, 11.293], [-2.065, 4.292, 9.885], [-6.194, -1.43, 9.885], [-2.065, 1.43, 9.885], [-6.194, 1.43, 9.885], [0.0, 2.861, 8.404], [-4.13, 2.861, 8.404], [0.0, 0.0, 8.404], [-4.13, 0.0, 8.404], [-6.194, -1.43, 7.101], [-2.065, 1.43, 7.101], [-6.194, 1.43, 7.101], [-2.065, 4.292, 7.101]]}}, {"contact_thickness": "7 planes", "contact_strains": [0.013, -0.0074], "area_A2": 47.26, "weight": 0.5, "values": {"electron_barrier_eV": 0.52, "hole_barrier_eV": 1.285, "work_function_of_slab_underside_eV": 4.193, "vacuum_level_change_on_adding_sheet_eV": 0.155, "rigid_work_of_separation_J_per_m2": 0.757, "spacing_between_outer_planes_A": 2.612}, "largest_force_eV_per_A": 0.036, "structure_from_learned_potential": {"cell_A": [[0.0, 5.722, 0.0], [-8.259, -2.861, 0.0], [0.0, 0.0, 28.474]], "symbols": ["Mo", "Se", "Se", "Mo", "Se", "Se", "Mo", "Se", "Se", "Mo", "Se", "Se", "Mo", "Se", "Se", "Ag", "Ag", "Ag", "Ag", "Ag", "Ag", "Ag", "Ag", "Ag", "Ag", "Ag", "Ag", "Ag", "Ag", "Ag", "Ag", "Ag", "Ag", "Ag", "Ag", "Ag", "Ag", "Ag", "Ag", "Ag", "Ag", "Ag", "Ag"], "positions_A": [[-9.802, 3.868, 19.801], [-9.8, 5.765, 21.472], [-9.79, 5.764, 18.139], [-6.491, 3.87, 19.801], [-6.493, 5.764, 21.474], [-6.496, 5.764, 18.137], [-8.145, 6.711, 19.809], [-8.146, 8.632, 21.462], [-8.144, 8.624, 18.173], [-3.184, 3.86, 19.802], [-3.19, 5.768, 21.467], [-3.191, 5.764, 18.152], [-4.846, 6.717, 19.805], [-4.842, 8.63, 21.464], [-4.84, 8.625, 18.16], [-0.001, -0.006, 15.529], [-4.124, -0.004, 15.56], [-0.002, 2.855, 15.598], [-4.137, 2.857, 15.546], [-6.198, 1.421, 14.193], [-2.061, 4.284, 14.194], [-6.196, -1.425, 14.194], [-2.062, 1.433, 14.193], [-4.13, 0.0, 12.733], [-8.259, 0.0, 12.733], [-4.13, 2.861, 12.733], [-8.259, -2.861, 12.733], [-2.065, 4.292, 11.258], [-6.194, -1.43, 11.258], [-2.065, 1.43, 11.258], [-6.194, 1.43, 11.258], [0.0, 2.861, 9.839], [-4.13, 2.861, 9.839], [0.0, 0.0, 9.839], [-4.13, 0.0, 9.839], [-6.194, -1.43, 8.31], [-2.065, 1.43, 8.31], [-6.194, 1.43, 8.31], [-2.065, 4.292, 8.31], [-4.13, 2.861, 7.0], [-8.259, -2.861, 7.0], [-4.13, 0.0, 7.0], [-8.259, 0.0, 7.0]]}, "structure_after_dft": {"cell_A": [[0.0, 5.722, 0.0], [-8.259, -2.861, 0.0], [0.0, 0.0, 28.474]], "symbols": ["Mo", "Se", "Se", "Mo", "Se", "Se", "Mo", "Se", "Se", "Mo", "Se", "Se", "Mo", "Se", "Se", "Ag", "Ag", "Ag", "Ag", "Ag", "Ag", "Ag", "Ag", "Ag", "Ag", "Ag", "Ag", "Ag", "Ag", "Ag", "Ag", "Ag", "Ag", "Ag", "Ag", "Ag", "Ag", "Ag", "Ag", "Ag", "Ag", "Ag", "Ag"], "positions_A": [[-9.802, 3.878, 19.799], [-9.795, 5.771, 21.467], [-9.782, 5.771, 18.118], [-6.485, 3.881, 19.799], [-6.49, 5.771, 21.47], [-6.497, 5.772, 18.117], [-8.14, 6.709, 19.806], [-8.143, 8.636, 21.449], [-8.142, 8.629, 18.155], [-3.174, 3.862, 19.8], [-3.188, 5.772, 21.455], [-3.196, 5.77, 18.134], [-4.85, 6.718, 19.803], [-4.837, 8.634, 21.453], [-4.831, 8.629, 18.142], [0.001, -0.004, 15.502], [-4.113, -0.006, 15.526], [-0.006, 2.853, 15.542], [-4.145, 2.857, 15.517], [-6.197, 1.42, 14.179], [-2.063, 4.284, 14.175], [-6.194, -1.424, 14.175], [-2.068, 1.434, 14.173], [-4.13, 0.0, 12.714], [-8.259, 0.0, 12.714], [-4.13, 2.861, 12.714], [-8.259, -2.861, 12.714], [-2.065, 4.292, 11.268], [-6.194, -1.43, 11.268], [-2.065, 1.43, 11.268], [-6.194, 1.43, 11.268], [0.0, 2.861, 9.865], [-4.13, 2.861, 9.865], [0.0, 0.0, 9.865], [-4.13, 0.0, 9.865], [-6.194, -1.43, 8.359], [-2.065, 1.43, 8.359], [-6.194, 1.43, 8.359], [-2.065, 4.292, 8.359], [-4.13, 2.861, 7.052], [-8.259, -2.861, 7.052], [-4.13, 0.0, 7.052], [-8.259, 0.0, 7.052]]}}], "notes_on_the_results": {"notes": ["some of the sheet's atoms lie about a bond's length from the contact's, so mixed states may lie in its gap"]}, "run_times": ["starting structure from the learned potential PET-MAD, 2 runs (39 to 43 atoms): 21 to 28 s each on 16 vCPUs (AMD EPYC).", "r²SCAN+rVV10 relaxation in our DFT code, 2 runs (39 to 43 atoms): 169 to 190 s each on 16 vCPUs (Intel Xeon).", "r²SCAN+rVV10 single point in our DFT code, 2 runs (39 to 43 atoms): 246 to 270 s each on 16 vCPUs (Intel Xeon).", "r²SCAN+rVV10 single points on the whole and its two parts in our DFT code (39 atoms): 77 s on 16 vCPUs (Intel Xeon).", "r²SCAN+rVV10 single points on the whole and its two parts in our DFT code (43 atoms): 88 s on 16 vCPUs (AMD EPYC).", "single point in r²SCAN+rVV10, in our DFT code, 2 runs (24 to 28 atoms): 46 to 83 s each on 8 vCPUs (AMD EPYC, Intel Xeon)."]}